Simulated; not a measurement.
{"formula": "Bi4Te3Se3", "space_group": "Cm", "property": "electric field gradients and quadrupole couplings", "method": {"name": "r²SCAN+rVV10", "program": "dft", "known_error": "These runs use's own PAW data, which differ from the ground state's."}, "notes": ["Spin–orbit coupling is left out, which can move the gradients at and beside Bi and Te. In our tests it moved some heavy elements' by next to nothing, and Bi's in Bi₂Se₃ by over half.", "The remaining notes are on the crystal's structure and ground state.", "The ground state's two gaps alone don't show whether spin–orbit coupling has inverted the bands.", "Without spin–orbit coupling, the gap in r²SCAN+rVV10 of a compound of Pb, Bi or Po can be far wider than the real one, as it is in PbTe and Bi₂Te₃.", "With spin–orbit coupling a gap in r²SCAN+rVV10 is usually too narrow, unless the bands are inverted, so it needn't be nearer the real one than the gap without."], "caution": "Some of these results are doubtful; see the notes after them.", "values": {"sites": {"Bi1": {"Vzz_1e21_V_per_m2": 1.54, "asymmetry": 0.32, "Vzz_axis": "along a", "isotope": "209Bi", "quadrupole_coupling_size_MHz": 15.7, "highest_NQR_line_MHz": 2.59}, "Bi2": {"Vzz_1e21_V_per_m2": 10.2, "asymmetry": 0.27, "Vzz_axis": "towards a neighbouring Se", "isotope": "209Bi", "quadrupole_coupling_size_MHz": 104, "highest_NQR_line_MHz": 17.3}, "Bi3": {"Vzz_1e21_V_per_m2": 1.73, "asymmetry": 0.34, "Vzz_axis": "at 53° to its shortest bond (to Te)", "isotope": "209Bi", "quadrupole_coupling_size_MHz": 17.7, "highest_NQR_line_MHz": 2.92}, "Bi4": {"Vzz_1e21_V_per_m2": -10.5, "asymmetry": 0.03, "Vzz_axis": "along its bonds to Se and Te", "isotope": "209Bi", "quadrupole_coupling_size_MHz": 107, "highest_NQR_line_MHz": 17.8}, "Te1": {"Vzz_1e21_V_per_m2": 0.43, "asymmetry": 0.75}, "Te2": {"Vzz_1e21_V_per_m2": -1.98, "asymmetry": 0.84}, "Te3": {"Vzz_1e21_V_per_m2": 0.92, "asymmetry": 0.92}, "Se1": {"Vzz_1e21_V_per_m2": 4.27, "asymmetry": 0.08}, "Se2": {"Vzz_1e21_V_per_m2": -6.08, "asymmetry": 0.03}, "Se3": {"Vzz_1e21_V_per_m2": 4.2, "asymmetry": 0.03}}}, "structure": {"cell": {"a": 20.549, "b": 4.264, "c": 7.378, "beta": 96.98}, "sites": [["Bi", "2a", 0, 0, 0], ["Bi", "2a", 0.1828, 0, 0.3901], ["Bi", "2a", 0.4979, 0, 0.4997], ["Bi", "2a", 0.6821, 0, 0.8997], ["Te", "2a", 0.4124, 0, 0.8071], ["Te", "2a", 0.7687, 0, 0.5904], ["Te", "2a", 0.9117, 0, 0.3011], ["Se", "2a", 0.092, 0, 0.6976], ["Se", "2a", 0.2568, 0, 0.0873], ["Se", "2a", 0.5904, 0, 0.1982]], "relaxed_in": "r²SCAN+rVV10", "starting_structure": "a calculated one from the Alexandria database"}, "ground_state": {"method": "r²SCAN+rVV10", "program": "dft", "energy_above_hull_meV_per_atom": 1, "magnetic_order": "none"}, "notes_on_the_results": {"notes": ["The gradients are for atoms at rest. Vzz is the tensor's principal value of largest size. A coupling is the size of eQVzz/h, for the isotope's tabulated quadrupole moment Q (Stone, IAEA, INDC(NDS)-0833, 2021, and for Bi arXiv:2503.19488). A site's number counts its element's sites in the structure's order.", "By Löwdin's projections in the DFT code, Bi2's p orbital along the axis of Vzz holds 0.78 electrons, and the two across it 0.84 each on average; Bi3's p orbital along the axis of Vzz holds 0.84 electrons, and the two across it 0.85 each on average; Bi4's p orbital along the axis of Vzz holds 0.83 electrons, and the two across it 0.78 each on average. These counts move charge from anions to cations, so they compare only between sites with like neighbours, and to about 0.03 electron. In our tests an imbalance of under 0.2 electron followed the gradient poorly.", "Where the asymmetry is near 1, Vzz's sign and axis say little."]}, "run_times": {"this_property": ["r²SCAN+rVV10 single point with electric field gradients (10 atoms, 1,200 k-points): 94 s on 16 vCPUs (Intel Xeon).", "r²SCAN+rVV10 single point with electric field gradients on a coarser k-mesh as a check (10 atoms, 675 k-points): 86 s on 16 vCPUs (Intel Xeon).", "r²SCAN+rVV10 single point (10 atoms, 135 k-points): 18 s on 16 vCPUs (AMD EPYC).", "Together these used 53 vCPU-minutes."]}}